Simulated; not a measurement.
{"formula": "Sr3ZnPdO6", "space_group": "R-3c", "property": "doping limits", "method": {"name": "r²SCAN supercells of the charged native defects, at one k-point, corrected for their size, and set against HSE06's band edges", "program": "VASP 6.6.1, with our DFT code for the band edges and the permittivity, and pydefect 0.10.1 for the correction", "known_error": "Where two crystals' limits differed by 0.75 eV or more, the one with the lower value had reached the higher measured carrier density in 26 of 26 p-type pairs, mostly against three oxides, and 36 of 47 n-type ones, and in wide gaps the limits can be too hopeful by 0.7 eV or more."}, "notes": ["The limits are from vacancies of Sr, Zn, Pd and O; interstitial Sr, Zn, Pd and O; the antisites O on Sr, O on Zn, O on Pd, Sr on O, Zn on O, Pd on O, Pd on Sr, Pd on Zn, Sr on Pd and Zn on Pd. Net charges are in brackets, with any spin. With its electrons paired, each is taken at its usual charges, or, if it has none, at growing charges of both signs, up to one that is too great for it, and beyond 4 only as far as its ions' full charges lead. Unpaired electrons are tried where one of those states has a level for them. A listed state needn't be the defect's stable one anywhere in the gap, and at a high charge may include carriers that the host traps beside it. The supercell has 66 atoms, and its images lie 9.6 Å apart. There, at one mean-value k-point, away from Γ, VASP relaxed 90 defect structures with PBEsol, and then, with r²SCAN, each defect's best at each charge that it held. A relaxation stops, often at its first step in the second functional, once it is predicted to gain under 4 meV more in the first or 8 meV in the second, and that gain is counted. One that runs out of steps may have up to 50 meV left. The size correction (after Kumagai and Oba) uses a static permittivity of 13.1 to 14.1 by axis.", "A limit is the Fermi level at which the first of these native defects costs nothing, and says nothing of whether a dopant dissolves or is shallow.", "The remaining notes are on the crystal's structure and ground state.", "The gap of an oxide of Zn, Cd, In or tetravalent Sn in r²SCAN is often half the real one."], "structure": {"cell": {"a": 9.607, "c": 11.12}, "sites": [["Sr", "18e", 0.3658, 0, 0.25], ["Zn", "6a", 0, 0, 0.25], ["Pd", "6b", 0, 0, 0], ["O", "36f", 0.0211, 0.1731, 0.3871]], "relaxed_in": "r²SCAN", "starting_structure": "a guess, made by putting other elements into another crystal's structure, and relaxing or resizing it with learned potentials"}, "values": {"host_band_gap_eV": 3.83, "p_type_limit_above_valence_band_eV": 0.55, "n_type_limit_below_conduction_band_eV": 1.04, "growth_for_these_limits": "the best for each doping"}, "ground_state": {"method": "r²SCAN", "program": "our DFT code", "energy_above_hull_meV_per_atom": 0, "magnetic_order": "none"}, "notes_on_the_results": {"notes": ["Aligned by the mean electrostatic potential, HSE06's valence-band top lies 0.95 eV below r²SCAN's, and its conduction-band bottom 0.44 eV above r²SCAN's, whose gap is 2.43 eV with the supercell's settings. In compounds of Pd, HSE06's gap may err either way, and the limits with it, which we haven't checked. The chemical potentials are bounded by the crystal's competing phases, calculated in our DFT code with r²SCAN at 0 K, and by O₂ at 1000 K and 1 bar, with free energies from CODATA and the NIST-JANAF tables. Any lower form of its own formula is ignored.", "p-type limit: 0.55 eV, counted from the valence-band top into the gap. With the Fermi level there, Pd on Zn (2+) costs nothing. This is in the growth that favours p-type doping most, with chemical potentials, counted from the elements at 0 K, of −4.85 eV for Sr, −2.24 eV for Zn, −0.84 eV for Pd and −1.10 eV for O, in equilibrium with O₂ gas at 1000 K and 1 bar, solid Sr₄PdO₆ from the Materials Project and solid SrZnO₂ from the Materials Project.", "In that growth, with the Fermi level at the valence-band top, the formation energies, in the order in which the donors would pin it, are −1.11 eV for Pd on Zn (2+), −0.74 eV for the O vacancy (2+), −0.23 eV for Pd on Zn (+, spin 1/2), −0.01 eV for the O vacancy (+, spin 1/2), 0.10 eV for interstitial Zn (2+), 0.47 eV for Zn on O (4+), 0.71 eV for Zn on O (3+, spin 1/2), 0.70 eV for interstitial Pd (2+), 1.50 eV for Pd on O (3+, spin 1/2), 2.16 eV for Sr on O (4+), 1.20 eV for Pd on Sr (2+), 2.19 eV for Sr on O (3+, spin 1/2), 1.76 eV for interstitial Sr (2+), 2.07 eV for Zn on O (2+), 2.19 eV for Pd on O (2+), 3.33 eV for Sr on O (2+), 1.93 eV for Pd on Sr (+, spin 1/2), 2.26 eV for interstitial Zn (+, spin 1/2), 2.76 eV for interstitial Pd (+, spin 1/2), 3.39 eV for Pd on O (+, spin 1/2), 3.87 eV for Zn on O (+, spin 1/2) and 4.35 eV for interstitial Sr (+, spin 1/2). Pd on Zn (2+) has 6 O at 2.08 Å, where Zn had 6 O at 2.19 Å.", "n-type limit: 1.04 eV, counted from the conduction-band bottom into the gap. With the Fermi level there, the Zn vacancy (2−) and Zn on Pd (2−) cost nothing. This is in the growth that favours n-type doping most, with chemical potentials, counted from the elements at 0 K, of −4.88 eV for Sr, −2.07 eV for Zn, −0.35 eV for Pd and −1.20 eV for O, in equilibrium with solid ZnO from the Materials Project and solid Sr₂PdO₃ from the Materials Project.", "In that growth, with the Fermi level at the conduction-band bottom, the formation energies, in the order in which the acceptors would pin it, are −2.08 eV for the Zn vacancy (2−), −2.08 eV for Zn on Pd (2−), −1.64 eV for the Sr vacancy (2−), −3.18 eV for the Pd vacancy (4−), −1.40 eV for O on Pd (4−), −1.18 eV for O on Pd (5−, spin 1/2), −1.41 eV for O on Pd (6−), −0.80 eV for O on Sr (4−), −0.13 eV for O on Sr (3−, spin 1/2), −0.05 eV for interstitial O (2−), 0.00 eV for Zn on Pd (−, spin 1/2), 0.23 eV for O on Pd (3−, spin 1/2), 0.26 eV for O on Zn (2−), 0.26 eV for the Zn vacancy (−, spin 1/2), 0.65 eV for O on Sr (2−), 1.39 eV for Sr on Pd (2−), 1.06 eV for interstitial O (−, spin 1/2), 2.58 eV for O on Pd (2−), 2.72 eV for Pd on O (2−, spin 1), 2.04 eV for O on Zn (−, spin 1/2), 2.97 eV for O on Sr (−, spin 1/2), 3.72 eV for Sr on Pd (−, spin 1/2) and 4.67 eV for O on Pd (−, spin 1/2). Where a defect costs more at a greater charge, by these energies it never takes that charge with the Fermi level in the gap. For Sr on O (2−) and Sr on O (4−) there is only a rough estimate from PBEsol, by which each would pin the Fermi level later. Around the Zn vacancy (2−), its 6 nearest O (at first 2.19 Å away) move about 0.2 Å outwards.", "Interstitial Pd (4+), interstitial Pd (3+), O on Sr (2+), O on Sr (+), O on Zn (2+), O on Zn (+), O on Pd (2+), O on Pd (+) and Pd on O (4+) are left out, since each doesn't hold that charge here, and takes electrons from the valence band or from distant atoms. O on Zn (4−), O on Zn (3−), Zn on O (2−), Zn on O (−) and Pd on O (−) are left out, since each doesn't hold that charge here, and gives electrons to the conduction band or to distant atoms. Whether a defect holds a charge was tested only in PBEsol or r²SCAN, so a state that is left out might be held with the Fermi level between r²SCAN's band edge and HSE06's. The p-type limit lies beyond r²SCAN's own band edge, so such a state could pin the Fermi level sooner. One of the runs for each of O on Zn (4−) and O on Pd (4−) gave no usable energy, so a cheaper form may have been missed."]}, "run_times": {"this_property": ["Our DFT code, r²SCAN single point (22 atoms, 32 k-points): 18 s on 4 vCPUs (Intel Xeon).", "Our DFT code, HSE06 single point with band energies (22 atoms, 32 k-points, bands at 1 k-point): 82 s on 16 vCPUs (Intel Xeon).", "Our DFT code, r²SCAN single point with band energies (22 atoms, 80 k-points, bands at 4 k-points): 24 s on 4 vCPUs (Intel Xeon).", "Our DFT code, r²SCAN DFPT Γ-point phonons, permittivity and Born charges with their ground state (22 atoms, 54 k-points, further k-points of its own for the field's response): 45 s on 16 vCPUs (AMD EPYC).", "pydefect, finite-size charge corrections, 133 runs: 2 to 5 s each on 4 vCPUs, summing to 6.1 min.", "Its runs, timed or not, include those on the perfect crystal, and any on an element, but not those behind its hull of competing phases."]}}